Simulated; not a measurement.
{"formula": "BaIrSi2", "space_group": "C222_1", "property": "Mössbauer parameters", "of": {"nucleus": "193Ir"}, "method": {"name": "r²SCAN", "program": "dft", "known_error": "These runs use's own PAW data, which differ from the ground state's."}, "notes": ["Spin–orbit coupling is left out, which can move the gradients at and beside Ir. In our tests it moved some heavy elements' by next to nothing, and Bi's in Bi₂Se₃ by over half.", "Where the asymmetry is near 1, the signs and Vzz's axis say little."], "values": {"sites": {"Ir1": {"isomer_shift_mm_per_s": 0.47, "quadrupole_splitting_mm_per_s": -2.02, "Vzz_1e21_V_per_m2": -12.9, "asymmetry": 0.32, "Vzz_axis": "along b"}, "Ir2": {"isomer_shift_mm_per_s": -0.02, "quadrupole_splitting_mm_per_s": 0.84, "Vzz_1e21_V_per_m2": 4.91, "asymmetry": 0.83, "Vzz_axis": "at 16° to its shortest bond (to Si)"}}, "mean_isomer_shift_mm_per_s": 0.14}, "structure": {"cell": {"a": 8.055, "b": 15.04, "c": 8.077}, "sites": [["Ba", "4a", 0.2403, 0, 0], ["Ba", "4b", 0, 0.6302, 0.25], ["Ba", "4b", 0, 0.8594, 0.25], ["Ir", "4a", 0.7631, 0, 0], ["Ir", "8c", 0.1236, 0.2802, 0.375], ["Si", "8c", 0.1029, 0.1161, 0.3591], ["Si", "8c", 0.1034, 0.3977, 0.1481], ["Si", "8c", 0.1651, 0.2291, 0.0871]], "relaxed_in": "r²SCAN", "starting_structure": "a calculated one from the Open Quantum Materials Database"}, "ground_state": {"method": "r²SCAN", "program": "dft", "energy_above_hull_meV_per_atom": 26, "magnetic_order": "none"}, "notes_on_the_results": {"notes": ["The parameters are for atoms at rest. Velocities are for the γ ray of 73 keV. The splitting has the sign of eQVzz, for the ground level's tabulated quadrupole moment Q of +751 mb (Stone, IAEA, INDC(NDS)-0833, 2021). A site's number counts its element's sites in the structure's order.", "By Löwdin's projections in the DFT code, Ir1's d orbitals hold 8.13 electrons, and dxy + dx²−y² − (dxz + dyz)/2 − dz² is +0.12, with z along the axis of Vzz; Ir2's d orbitals hold 8.08 electrons, and dxy + dx²−y² − (dxz + dyz)/2 − dz² is +0.04, with z along the axis of Vzz. These counts move charge from anions to cations, so they compare only between sites with like neighbours, and to about 0.03 electron. A positive imbalance makes Vzz more positive, but uneven p orbitals, which aren't counted, often outweigh it.", "The isomer shift is against Ir metal, from the density at the nucleus by a straight line that is fitted to the measured shifts of 7 sites. So few sites make the known error itself unsure, and five of them are complex ions, which we calculated in salts of our own choice.", "The remaining notes are on the crystal's structure and ground state.", "The ground state's Fermi level lies about 0.3 eV below a gap of about 0.4 eV, with 2 holes between them for every 24 atoms."]}, "run_times": {"this_property": ["r²SCAN single point with electric field gradients (24 atoms, 448 k-points): 5.9 min on 4 vCPUs (Intel Xeon).", "r²SCAN single point with electric field gradients on a coarser k-mesh as a check (24 atoms, 200 k-points): 3.1 min on 4 vCPUs (Intel Xeon).", "r²SCAN single point (24 atoms, 200 k-points): 37 s on 16 vCPUs (AMD EPYC).", "Together these used 46 vCPU-minutes."]}}